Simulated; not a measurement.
{"formula": "Ce4ThN5", "space_group": "I4/m", "property": "magnetic ground state among collinear orders", "method": {"name": "r²SCAN", "program": "dft", "known_error": "On compounds of Ce, Yb and the actinides in our tests, it told rightly whether a magnet has a net moment or is an antiferromagnet in 29 of 41, and gave moments to 30 of 43 that have no magnetic order. Its competing phases and elements may have used any of our builds. Put on one zero, their energies agreed within 0.13 meV per atom in nine of ten, but about one magnetic run in fifty ended in another state."}, "notes": ["The moments are spins alone, and a site's is that within a sphere whose radius is about 0.4 of its atom's shortest bond.", "A label such as N2 counts that element's sites, in the structure's order.", "The values with spin–orbit coupling rest on a further run, with no atom moved and the spins started along c. All the others leave it out. A small change in Ce's spin doesn't show that the coupling matters little.", "The polarisation is averaged over about 0.1 eV.", "r²SCAN leaves the 4f electron of trivalent Ce at the Fermi level, which can make an insulator a metal. A partly filled 4f shell has several states in r²SCAN, and a calculation can end in one that is up to 0.1 eV per atom above the lowest.", "r²SCAN can give a metal moments that are too large, or that the real one lacks, and can choose the wrong order.", "The moment on Ce is the spin alone, without the orbital moment, which opposes the spin and is usually larger."], "caution": "Some of these results are doubtful; see the notes after them.", "values": {"magnetic_order": "ferromagnetic", "kind_of_order_is_decided_in_this_method": false, "net_moment_μB_per_formula_unit": 3.11, "magnetisation_T": 0.22, "site_moments_μB": {"Ce": 0.65, "Th": 0.03, "N2": -0.04}, "spin_polarisation_at_fermi_level_percent": 59, "with_spin_orbit": {"sizes_of_spin_moments_μB": {"Ce": 0.65}, "net_spin_moment_μB_per_formula_unit": 3.19}, "without_it_on_the_same_k_points": {"sizes_of_spin_moments_μB": {"Ce": 0.67}, "net_spin_moment_μB_per_formula_unit": 3.24}, "list_of_orders": [{"order": "parallel spins", "energy_meV_per_magnetic_atom": 0}, {"order": "spins opposed in 3/5 of the Ce–Ce pairs at 3.60 Å, 1/4 at 3.63 Å, 1/4 at 5.11 Å and all at 5.13 Å", "energy_meV_per_magnetic_atom": 1.3}, {"order": "spins opposed in none of the Ce–Ce pairs at 3.60 Å, half at 3.63 Å, 1/4 at 5.11 Å and all at 5.13 Å", "energy_meV_per_magnetic_atom": 2.9}, {"order": "spins opposed in none of the Ce–Ce pairs at 3.60 Å, all at 3.63 Å, half at 5.11 Å and none at 5.13 Å", "energy_meV_per_magnetic_atom": 3.3}, {"order": "spins opposed in half of the Ce–Ce pairs at 3.60 Å, half at 3.63 Å, all at 5.11 Å and all at 5.13 Å", "energy_meV_per_magnetic_atom": 13.2}]}, "structure": {"cell": {"a": 8.083, "c": 5.111}, "sites": [["Ce", "8h", 0.1984, 0.4008, 0], ["Th", "2a", 0, 0, 0], ["N", "2b", 0, 0, 0.5], ["N", "8h", 0.0987, 0.7033, 0]], "relaxed_in": "r²SCAN", "starting_structure": "a calculated one from the Alexandria database"}, "ground_state": {"method": "r²SCAN", "program": "dft", "energy_above_hull_meV_per_atom": 0}, "notes_on_the_results": {"notes": ["By their coarse meshes of k-points, the list's energies can be several meV off.", "The magnetic order is undecided, since the lowest states are too close to rank with confidence. One of them has opposed spins and no net moment, and the values are for another. The pairs that N bridges at over 140° are Ce–N–Ce at 5.11 Å (178 to 179°) and 5.13 Å (180°).", "This is the lowest state found from 13 collinear starts. The list's distances and energies, per Ce, are from rougher runs with fewer k-points, on the structure relaxed from parallel spins. With the two compared states relaxed and with the full k-points, the best other state lies 0.7 meV per Ce higher. The list leaves out further states, from +3.9 up."]}}